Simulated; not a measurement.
{"formula": "MnSO4", "space_group": "Cmcm", "property": "relaxed structure and ground state", "method": {"name": "PBE", "program": "dft", "in_general": "The crystal is relaxed with density functional theory in a plane-wave PAW code, using PBE, a GGA functional, with spin. DFT starts from a learned potential's guess (PET-MAD or PET-OMat) where that lies near the starting structure, and from the starting structure too where the guess goes far. A few collinear magnetic orders are tried wherever a moment survives, and the relaxation keeps the starting symmetry unless such an order lowers it. All this is at 0 K, for perfectly ordered crystals, without zero-point energy, spin–orbit coupling, a Hubbard U or long-range dispersion forces."}, "structure": {"cell": {"a": 5.336, "b": 8.199, "c": 6.917}, "sites": [["Mn", "4a", 0, 0, 0], ["S", "4c", 0, 0.3471, 0.25], ["O", "8f", 0, 0.2475, 0.0719], ["O", "8g", 0.2306, 0.4551, 0.25]], "relaxed_in": "PBE", "starting_structure": "a measured one from the Crystallography Open Database", "before_relaxation": {"space_group": "Cmcm", "cell": {"a": 5.267, "b": 8.046, "c": 6.848}, "sites": [["Mn", "4a", 0, 0, 0], ["S", "4c", 0, 0.35, 0.25], ["O", "8f", 0, 0.25, 0.058], ["O", "8g", 0.25, 0.469, 0.25]]}}, "values": {"volume_Å3_per_atom": 12.61, "density_g_per_cm3": 3.31, "formation_energy_eV_per_atom": -1.4, "band_gap_eV": 2.4, "least_direct_gap_eV": 2.48, "magnetic_order": "antiferromagnetic", "net_spin_moment_μB_per_formula_unit": 0.0, "largest_atomic_spin_moment_μB": 4.11}, "measured": ["Measured at an unlisted temperature: a = 5.267 Å, b = 8.046 Å and c = 6.848 Å (Neues Jahrbuch für Mineralogie. Monatshefte, page 210, 1958; COD 1538523). The relaxed volume is 4.3% larger. In the measured cell, the relaxed fractional coordinates put every atom within 0.16 Å of its measured place. One S atom's 4 nearest O in the measured crystal lie at a mean of 1.58 Å, and in the relaxed one the same atoms lie at a mean of 1.50 Å. Either the calculation or the measurement may be at fault, since published coordinates are often much less sure than the cell."], "notes_on_the_results": {"notes": ["Relaxed MnSO₄: space group Cmcm, 12 atoms in the primitive cell, 12.61 Å³ per atom, 3.31 g/cm³", "Neighbours: Mn has 6 O (2 at 2.09 and 4 at 2.28 Å) [MnO₆ octahedron, angles 78 to 102°]. S has 4 O (2 at 1.48 and 2 at 1.52 Å). O1 has 1 S at 1.48 Å and 1 Mn at 2.09 Å (S–O–Mn 137°). O2 has 1 S at 1.52 Å and 2 Mn at 2.28 Å. The shortest Mn–Mn distance is 3.46 Å.", "Formation energy: −1.400 eV per atom, from α-Mn (space group I-43m, taken as ferrimagnetic, unlike the real metal), orthorhombic S₈ (space group Fddd) and O₂ molecules.", "Magnetism: antiferromagnetic, with no net moment. Spins are opposed in all of the Mn–Mn pairs at 3.46 Å and in none at 4.89 Å. The spins form alternating (001) layers, 3.5 Å apart. The moments within atomic spheres, whose radii are about 0.4 of each atom's shortest bond and so grow with it, are Mn ±4.11 μB.", "This is the lowest state found from nine collinear starts. On the structure relaxed from parallel spins, rougher runs with fewer k-points give the states these energies in meV per Mn, by the share of Mn–Mn pairs that are opposed: this order (all at 3.47 Å and none at 4.89 Å), −18.8; all at 3.47 Å and half at 4.89 Å, −16.5; half at 3.47 Å and half at 4.89 Å, −13.2; none at 3.47 Å and all at 4.89 Å, −11.6; parallel, 0. With each relaxed and with the full k-points, this state lies 19.0 meV per Mn below parallel spins. The list leaves out further states, from −10.2 up.", "Band gap (PBE): 2.40 eV, indirect, from the zone-boundary point k = (0.5, 0.5, 0.5) to the zone-boundary point k = (0, 1, 0.5). The least direct gap is 2.48 eV, at the zone-boundary point k = (0, 1, 0.5). Here k is in the reciprocal axes of the conventional cell."]}, "run_times": {"this_calculation": ["PBE single point, 14 runs (spin-polarised): from 4 s (12 atoms, 48 k-points, light settings) to 15 s (12 atoms, 240 k-points) on 4 vCPUs (AMD EPYC), summing to 1.7 min.", "PBE relaxation (12 atoms, 60 k-points, spin-polarised, 7 steps): 10 s on 4 vCPUs (AMD EPYC).", "PBE relaxation (12 atoms, 240 k-points, spin-polarised, 5 steps): 7 s on 16 vCPUs (AMD EPYC).", "PBE single point with band energies, 2 runs (12 atoms, 240 k-points, spin-polarised): 6 s (bands at 38 k-points) and 11 s (bands at 130 k-points) on 16 vCPUs.", "PBE single point with band energies (12 atoms, 240 k-points, bands at 10 k-points, spin-polarised): 12 s on 4 vCPUs (AMD EPYC).", "Together these used 15 vCPU-minutes."]}}